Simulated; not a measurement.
{"material": "amorphous SiO₂/largely crystalline HfO₂ with an oxide layer of 75% B and 25% P", "family": "dipole layers between amorphous silica and largely crystalline hafnia", "design": {"dopant": "P", "codopant": "B", "share": 75}, "added_cations_1e14_per_cm2": {"B": 5.44, "P": 1.81}, "method": "Learned potentials made this structure. NEP89 quenched the two films, and PET-MAD relaxed them, and then, with every mass set to 25 u, melted the middle of the stack at 5000 K, held it at 3200 K for 4.5 ps, cooled it to 1400 K in 9 ps and then to 100 K, and relaxed it. r²SCAN at 500 eV (PAW, Γ point, dipole correction) then relaxed it for up to 12 steps, towards 0.12 eV/Å. Atoms tagged 0 stayed where the potentials put them, and those tagged 2 moved as one body. The undoped stacks' and crystalline oxides' values were calculated beforehand in the DFT code, with the same PAW files. A threshold shift is the vacuum step of a blank, which is the same stack with a layer of HfO₂, less this stack's. In trials with P alone, no chain of bonds joined the silica to the hafnia in 3 of 16 cells. The shift of such a cell is that of two separate faces with the oxide between them, and not of a bonded gate stack.", "check_against_measurements": "This method missed its check: for six elements, differences between mean shifts were 0.32 V off, where 0.25 was allowed and predicting no change gives 0.44. That supports a large change's direction, and not its size. The other quantities are unchecked. No measured shift was compared for B. No measured shift was compared for P.", "limits": "There is no silicon channel, gate metal or fixed charge, and the layer was put at the interface by hand. The potentials have no explicit long-range electrostatics. PET-MAD's energies favour large dipoles more than r²SCAN's do, so it probably exaggerates differences between layers. The slab's free faces can set its gap. The melt's height is fixed by an assumed volume for each oxide, which the added thickness mostly repeats.", "note": "This is one small glass. Its step scatters from glass to glass by 0.6 to 1.2 V, depending on the layer, so only the mean of many is a prediction. A state's shares are as the DFT code divides it among the atoms, and another division would give other shares.", "zero_of_the_shifts": "The blank only adds HfO₂ to HfO₂, which should shift nothing, yet its vacuum step lies 0.26 ± 0.05 V from that of the stack with no layer, for an unknown cause. So the zero of these shifts is unsure by about that much, and those from the blank were mostly more negative than the measured ones.", "threshold_shift_of_all_cells_V": {"mean": -0.31, "standard_error": 0.099, "cells": 124, "mean_from_the_stack_with_no_layer": -0.061}, "r2SCAN": {"vacuum_step_hafnia_less_silica_eV": -1.862, "slab_gap_eV": 3.686, "highest_filled_state_shares": {"O": 0.95, "Si": 0.0, "Hf": 0.02, "P": 0.0, "B": 0.02}, "lowest_empty_state_shares": {"O": 0.42, "Si": 0.0, "Hf": 0.58, "P": 0.0, "B": 0.0}, "threshold_shift_V": 0.302, "largest_force_left_eV_per_angstrom": 0.054, "dopants": {"B": {"effective_coordination_number": 2.94, "oxygen_bond_angstrom": 1.373, "share_of_its_oxygens_on_Si": 0.18, "share_of_its_oxygens_on_Hf": 0.71}, "P": {"effective_coordination_number": 3.9, "oxygen_bond_angstrom": 1.531, "share_of_its_oxygens_on_Si": 0.38, "share_of_its_oxygens_on_Hf": 0.5}}, "Si_O_Si_bridges": 43, "oxygens_on_one_Si": 10, "O_O_bonds": 0}, "structure_from_the_learned_potentials": {"cell_angstrom": [10.5, 10.5, 29.0], "elements": "O O Si O O O O Si Si O O Si O O O Si O O Si Si Si O O Si O O O Si O O Si Si O O O O O Si Si O O O Si Si O O Si O O Si O O O O O O O O O Si O Si Si O O O O Si Si O O Si O Hf O Hf O Hf Hf O O Hf Hf O O O O Hf O O O O O O O Hf O Hf O Hf O Hf O O Hf O O Hf O O O Hf O Hf O O O O O Hf O O O Hf O O O O Hf Hf O Hf Hf Hf O O O Hf O O O O O Hf O P O O O B O B O O O B O B B O O O O P O B", "tags": "0111010001010011100100100000110011000100101011101110101000011010111101111122111211212222112221121111121221112222222211111211121212211212222112221111111111111111111111", "positions_angstrom": [[2.293, 9.936, 7.145], [7.792, 0.602, 10.037], [4.621, 7.821, 12.283], [2.962, 5.546, 10.647], [10.026, 10.475, 7.35], [9.215, 6.404, 11.932], [7.614, 9.796, 6.041], [3.198, 8.731, 6.55], [0.568, 2.601, 8.618], [4.486, 2.092, 13.046], [9.346, 1.275, 5.253], [4.039, 9.838, 11.229], [1.461, 1.271, 8.626], [9.196, 4.045, 5.385], [5.35, 4.441, 12.193], [7.245, 6.578, 9.321], [4.542, 9.392, 12.771], [6.15, 9.936, 8.197], [1.002, 10.329, 8.044], [6.493, 5.548, 12.053], [3.392, 6.002, 7.427], [3.493, 7.612, 7.703], [5.246, 5.906, 17.781], [0.441, 7.893, 5.75], [5.853, 1.203, 6.235], [0.282, 7.858, 7.392], [1.754, 5.787, 7.493], [6.083, 5.442, 6.692], [8.223, 7.736, 9.362], [5.089, 0.308, 10.472], [0.398, 6.431, 8.202], [9.341, 2.633, 6.174], [6.937, 5.534, 10.492], [3.745, 3.081, 10.59], [2.081, 8.043, 5.478], [0.166, 2.857, 7.076], [4.703, 9.292, 6.069], [3.006, 4.236, 9.685], [6.062, 10.117, 6.58], [10.09, 9.16, 5.169], [2.879, 4.192, 12.84], [6.029, 2.026, 8.696], [2.621, 5.683, 12.236], [9.2, 10.286, 5.945], [0.94, 9.382, 9.339], [1.525, 3.745, 9.26], [0.934, 9.821, 10.886], [9.614, 5.577, 7.606], [10.322, 0.454, 11.154], [4.124, 3.406, 12.136], [9.745, 2.42, 9.565], [6.267, 6.156, 8.135], [3.543, 6.811, 12.929], [4.55, 5.86, 6.225], [2.476, 10.297, 11.258], [10.116, 6.56, 5.238], [7.469, 5.895, 5.919], [5.995, 3.833, 6.696], [8.076, 2.392, 7.153], [6.298, 0.562, 9.394], [4.232, 8.259, 10.727], [9.087, 5.544, 6.03], [9.075, 1.413, 10.687], [3.85, 4.76, 8.396], [0.445, 8.486, 11.651], [1.118, 6.134, 12.355], [6.036, 7.056, 12.414], [0.137, 6.938, 11.362], [6.465, 2.39, 7.178], [8.547, 2.14, 12.014], [0.381, 6.52, 9.798], [5.034, 10.064, 16.375], [9.596, 8.745, 17.5], [7.633, 1.511, 19.983], [4.683, 0.624, 21.822], [8.175, 1.886, 23.4], [10.024, 1.544, 14.554], [9.361, 2.07, 17.378], [8.301, 5.175, 19.342], [6.421, 3.037, 23.829], [4.557, 7.474, 19.414], [4.371, 0.84, 19.599], [9.921, 4.472, 22.298], [6.902, 7.642, 18.524], [4.682, 5.874, 21.816], [9.928, 0.595, 23.775], [1.171, 0.629, 21.817], [4.677, 7.133, 23.398], [4.524, 3.502, 15.105], [8.469, 5.457, 17.443], [9.93, 8.287, 23.828], [8.178, 8.602, 22.014], [4.68, 8.601, 22.009], [6.693, 10.044, 20.152], [4.925, 0.313, 17.827], [4.676, 1.886, 23.401], [2.902, 9.971, 20.203], [1.216, 3.487, 19.33], [9.934, 9.712, 20.25], [1.875, 0.484, 15.736], [6.657, 2.637, 14.138], [1.172, 1.886, 23.399], [1.394, 5.735, 18.644], [1.172, 3.353, 22.008], [1.174, 7.137, 23.394], [5.054, 1.062, 15.291], [10.47, 1.932, 19.578], [8.682, 2.858, 13.865], [6.431, 0.596, 23.772], [4.674, 3.348, 22.006], [2.924, 5.844, 23.76], [9.928, 9.724, 22.301], [8.17, 5.879, 21.817], [2.923, 4.467, 22.295], [8.172, 3.352, 22.01], [1.166, 5.877, 21.814], [2.609, 1.874, 19.264], [1.127, 8.544, 18.75], [6.451, 4.841, 20.153], [0.68, 6.959, 19.973], [0.749, 0.633, 17.406], [2.925, 8.284, 23.826], [2.986, 4.454, 20.177], [4.634, 5.471, 19.706], [8.016, 1.178, 16.171], [6.425, 5.844, 23.774], [9.925, 5.526, 15.603], [6.425, 8.286, 23.831], [1.089, 5.574, 16.608], [6.43, 9.719, 22.303], [8.183, 0.628, 21.819], [1.113, 0.22, 19.449], [8.361, 9.02, 19.057], [6.423, 4.471, 22.3], [0.489, 3.601, 17.489], [9.922, 3.038, 23.828], [2.925, 0.595, 23.768], [8.176, 7.134, 23.402], [2.924, 3.036, 23.826], [8.435, 0.501, 18.494], [8.276, 3.133, 18.799], [1.177, 8.604, 22.004], [9.921, 5.845, 23.77], [2.928, 9.72, 22.301], [5.827, 2.166, 19.868], [5.432, 7.43, 18.097], [10.102, 4.65, 20.201], [3.45, 9.881, 15.893], [8.692, 10.01, 14.679], [0.379, 8.31, 17.525], [8.673, 3.575, 15.967], [8.975, 4.869, 16.311], [0.611, 10.006, 14.583], [2.452, 2.347, 15.415], [6.592, 9.761, 15.841], [9.912, 0.15, 14.558], [1.028, 7.568, 16.607], [9.019, 5.302, 12.724], [7.735, 10.488, 15.581], [9.283, 7.1, 19.655], [2.643, 4.716, 15.799], [4.97, 8.352, 17.011], [7.67, 5.058, 13.053], [5.238, 2.27, 14.452], [9.83, 4.339, 13.162], [3.139, 3.514, 15.432]]}, "structure_after_r2SCAN": {"cell_angstrom": [10.5, 10.5, 29.0], "elements": "O O Si O O O O Si Si O O Si O O O Si O O Si Si Si O O Si O O O Si O O Si Si O O O O O Si Si O O O Si Si O O Si O O Si O O O O O O O O O Si O Si Si O O O O Si Si O O Si O Hf O Hf O Hf Hf O O Hf Hf O O O O Hf O O O O O O O Hf O Hf O Hf O Hf O O Hf O O Hf O O O Hf O Hf O O O O O Hf O O O Hf O O O O Hf Hf O Hf Hf Hf O O O Hf O O O O O Hf O P O O O B O B O O O B O B B O O O O P O B", "tags": "0111010001010011100100100000110011000100101011101110101000011010111101111122111211212222112221121111121221112222222211111211121212211212222112221111111111111111111111", "positions_angstrom": [[2.293, 9.936, 7.145], [7.79, 0.614, 10.055], [4.684, 7.764, 12.2], [2.974, 5.536, 10.61], [10.026, 10.475, 7.35], [9.268, 6.364, 11.951], [7.614, 9.796, 6.041], [3.198, 8.731, 6.55], [0.568, 2.601, 8.618], [4.496, 2.079, 12.94], [9.346, 1.275, 5.253], [4.068, 9.798, 11.214], [1.461, 1.271, 8.626], [9.196, 4.045, 5.385], [5.394, 4.387, 11.971], [7.318, 6.565, 9.266], [4.634, 9.325, 12.722], [6.15, 9.936, 8.197], [1.002, 10.329, 8.044], [6.569, 5.47, 11.92], [3.392, 6.002, 7.427], [3.493, 7.612, 7.703], [5.273, 6.123, 17.537], [0.441, 7.893, 5.75], [5.853, 1.203, 6.235], [0.282, 7.858, 7.392], [1.754, 5.787, 7.493], [6.083, 5.442, 6.692], [8.237, 7.767, 9.301], [5.101, 0.288, 10.466], [0.398, 6.431, 8.202], [9.341, 2.633, 6.174], [7.141, 5.45, 10.402], [3.7, 3.023, 10.489], [2.081, 8.043, 5.478], [0.166, 2.857, 7.076], [4.703, 9.292, 6.069], [2.978, 4.228, 9.647], [6.062, 10.117, 6.58], [10.09, 9.16, 5.169], [2.934, 4.155, 12.753], [6.029, 2.026, 8.696], [2.67, 5.662, 12.202], [9.2, 10.286, 5.945], [0.997, 9.364, 9.327], [1.488, 3.772, 9.243], [0.978, 9.778, 10.879], [9.614, 5.577, 7.606], [10.352, 0.399, 11.115], [4.15, 3.374, 11.997], [9.753, 2.401, 9.578], [6.267, 6.156, 8.135], [3.624, 6.763, 12.889], [4.55, 5.86, 6.225], [2.507, 10.262, 11.284], [10.116, 6.56, 5.238], [7.469, 5.895, 5.919], [5.995, 3.833, 6.696], [8.076, 2.392, 7.153], [6.306, 0.562, 9.391], [4.218, 8.23, 10.676], [9.087, 5.544, 6.03], [9.111, 1.371, 10.69], [3.85, 4.76, 8.396], [0.495, 8.445, 11.642], [1.17, 6.103, 12.367], [6.094, 6.984, 12.232], [0.179, 6.9, 11.371], [6.465, 2.39, 7.178], [8.666, 2.049, 12.077], [0.386, 6.493, 9.8], [5.006, 10.223, 16.173], [9.723, 8.947, 17.234], [7.755, 1.66, 19.703], [4.763, 0.846, 21.586], [8.255, 2.108, 23.165], [10.161, 1.623, 14.822], [9.469, 2.218, 17.076], [8.352, 5.293, 19.106], [6.501, 3.259, 23.594], [4.627, 7.712, 19.162], [4.428, 1.073, 19.386], [10.001, 4.694, 22.063], [6.901, 7.968, 18.135], [4.762, 6.096, 21.581], [10.008, 0.818, 23.54], [1.252, 0.852, 21.582], [4.757, 7.356, 23.162], [4.556, 3.672, 14.887], [8.325, 5.652, 17.229], [10.011, 8.509, 23.592], [8.258, 8.824, 21.779], [4.76, 8.823, 21.774], [6.846, 10.219, 19.915], [4.927, 0.396, 17.664], [4.756, 2.108, 23.165], [2.979, 10.188, 19.98], [1.293, 3.67, 19.068], [9.976, 9.94, 20.005], [1.843, 0.689, 15.453], [6.641, 2.751, 13.926], [1.253, 2.109, 23.164], [1.456, 5.894, 18.357], [1.252, 3.576, 21.773], [1.254, 7.359, 23.159], [5.102, 1.277, 15.267], [10.549, 2.116, 19.329], [8.669, 2.826, 13.898], [6.512, 0.818, 23.537], [4.755, 3.57, 21.77], [3.004, 6.066, 23.525], [10.008, 9.946, 22.066], [8.251, 6.102, 21.582], [3.004, 4.689, 22.06], [8.252, 3.575, 21.775], [1.246, 6.099, 21.579], [2.69, 2.1, 19.035], [1.189, 8.68, 18.554], [6.508, 5.048, 19.917], [0.717, 7.067, 19.713], [0.859, 0.788, 17.203], [3.005, 8.506, 23.591], [3.049, 4.702, 19.939], [4.7, 5.706, 19.468], [7.914, 1.46, 15.846], [6.506, 6.067, 23.538], [9.891, 5.797, 15.481], [6.505, 8.508, 23.596], [1.139, 5.771, 16.33], [6.511, 9.942, 22.068], [8.263, 0.851, 21.584], [1.183, 0.393, 19.228], [8.439, 9.185, 18.761], [6.504, 4.693, 22.065], [0.547, 3.773, 17.232], [10.003, 3.26, 23.592], [3.005, 0.817, 23.533], [8.257, 7.356, 23.166], [3.004, 3.258, 23.59], [8.515, 0.674, 18.151], [8.395, 3.302, 18.565], [1.257, 8.826, 21.768], [10.002, 6.068, 23.535], [3.008, 9.942, 22.066], [5.956, 2.332, 19.624], [5.436, 7.654, 17.805], [10.203, 4.878, 19.96], [3.434, 10.12, 15.627], [8.695, 10.175, 14.538], [0.496, 8.489, 17.289], [8.72, 3.783, 15.813], [8.942, 5.102, 16.142], [0.619, 10.086, 14.307], [2.48, 2.529, 15.147], [6.592, 9.929, 15.668], [9.95, 0.223, 14.506], [1.159, 7.756, 16.371], [9.059, 5.251, 12.721], [7.691, 10.694, 15.382], [9.319, 7.27, 19.361], [2.653, 4.911, 15.46], [4.88, 8.503, 16.699], [7.695, 4.992, 12.984], [5.247, 2.395, 14.313], [9.861, 4.295, 13.194], [3.154, 3.698, 15.137]]}, "run_times": ["melt and quench of 2 cells with the learned potential PET-MAD, 64 runs (166 atoms): 1,981 to 5,864 s each on 4 vCPUs (AMD EPYC, Intel Xeon).", "r²SCAN relaxation, 127 runs (166 atoms): 99 to 917 s each on 16 vCPUs (AMD EPYC, Intel Xeon).", "HSE06 single point, 4 runs (166 atoms): 399 to 1,049 s each on 16 vCPUs (AMD EPYC, Intel Xeon)."]}